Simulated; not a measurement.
{"material": "amorphous SiO₂/largely crystalline HfO₂ with an oxide layer of 75% Mo and 25% In", "family": "dipole layers between amorphous silica and largely crystalline hafnia", "design": {"dopant": "Mo", "codopant": "In", "share": 25}, "added_cations_1e14_per_cm2": {"In": 1.81, "Mo": 5.44}, "method": "Learned potentials made this structure. NEP89 quenched the two films, and PET-MAD relaxed them, and then, with every mass set to 25 u, melted the middle of the stack at 5000 K, held it at 3200 K for 4.5 ps, cooled it to 1400 K in 9 ps and then to 100 K, and relaxed it. r²SCAN at 500 eV (PAW, Γ point, dipole correction) then relaxed it for up to 12 steps, towards 0.12 eV/Å. Atoms tagged 0 stayed where the potentials put them, and those tagged 2 moved as one body. The undoped stacks' and crystalline oxides' values were calculated beforehand in the DFT code, with the same PAW files. A threshold shift is the vacuum step of a blank, which is the same stack with a layer of HfO₂, less this stack's.", "check_against_measurements": "This method missed its check: for six elements, differences between mean shifts were 0.32 V off, where 0.25 was allowed and predicting no change gives 0.44. That supports a large change's direction, and not its size. The other quantities are unchecked. No measured shift was compared for In. No measured shift was compared for Mo.", "limits": "There is no silicon channel, gate metal or fixed charge, and the layer was put at the interface by hand. The potentials have no explicit long-range electrostatics. PET-MAD's energies favour large dipoles more than r²SCAN's do, so it probably exaggerates differences between layers. The slab's free faces can set its gap. The melt's height is fixed by an assumed volume for each oxide, which the added thickness mostly repeats.", "note": "This is one small glass. Its step scatters from glass to glass by 0.6 to 1.2 V, depending on the layer, so only the mean of many is a prediction. A state's shares are as the DFT code divides it among the atoms, and another division would give other shares.", "zero_of_the_shifts": "The blank only adds HfO₂ to HfO₂, which should shift nothing, yet its vacuum step lies 0.26 ± 0.05 V from that of the stack with no layer, for an unknown cause. So the zero of these shifts is unsure by about that much, and those from the blank were mostly more negative than the measured ones.", "threshold_shift_of_all_cells_V": {"mean": -0.289, "standard_error": 0.073, "cells": 125, "mean_from_the_stack_with_no_layer": -0.028}, "r2SCAN": {"vacuum_step_hafnia_less_silica_eV": -1.175, "slab_gap_eV": 2.626, "highest_filled_state_shares": {"O": 0.95, "Si": 0.0, "Hf": 0.05, "Mo": 0.0, "In": 0.0}, "lowest_empty_state_shares": {"O": 0.38, "Si": 0.0, "Hf": 0.03, "Mo": 0.58, "In": 0.0}, "threshold_shift_V": -0.448, "largest_force_left_eV_per_angstrom": 0.116, "dopants": {"In": {"effective_coordination_number": 5.29, "oxygen_bond_angstrom": 2.143, "share_of_its_oxygens_on_Si": 0.18, "share_of_its_oxygens_on_Hf": 0.36}, "Mo": {"effective_coordination_number": 3.92, "oxygen_bond_angstrom": 1.771, "share_of_its_oxygens_on_Si": 0.21, "share_of_its_oxygens_on_Hf": 0.38}}, "Si_O_Si_bridges": 44, "oxygens_on_one_Si": 8, "O_O_bonds": 0}, "structure_from_the_learned_potentials": {"cell_angstrom": [10.5, 10.5, 30.0], "elements": "O Si O Si O O O Si Si Si Si O O O O O O O Si O O O O O O O O Si Si O O O Si Si Si Si O O O O O Si O Si Si O O Si O O O Si Si Si O O Si O O O O O O O O O O Si Si O O Si O O O O Hf O Hf O Hf O O O O O O O Hf O O O O Hf O Hf Hf Hf Hf Hf O O O O O O O O Hf Hf O O O O O O O O Hf Hf O O Hf O Hf O O Hf O Hf O Hf O O Hf O Hf O Hf Hf O Hf O O Mo O O Mo O O O In O O O Mo O O O O O O O O O Mo Mo O In O Mo O O", "tags": "11100011011101111000110011011101001011001111000111100000000100000100000112211211111112122112122122112222121111211122211212222222211211212212112211111111111111111111111111111", "positions_angstrom": [[8.158, 5.016, 11.906], [0.098, 9.185, 13.675], [6.065, 2.532, 9.464], [8.991, 2.382, 6.229], [5.299, 9.043, 7.129], [9.316, 6.219, 5.143], [0.643, 8.04, 14.774], [9.003, 1.663, 11.399], [4.609, 7.704, 7.712], [1.953, 5.026, 11.197], [5.07, 2.105, 10.692], [1.817, 10.412, 10.203], [9.418, 9.768, 7.491], [9.811, 3.08, 11.221], [7.035, 5.709, 9.696], [2.876, 6.368, 11.117], [4.358, 5.141, 9.391], [3.86, 3.095, 8.017], [1.38, 1.75, 6.588], [6.755, 5.609, 5.136], [4.497, 0.758, 13.661], [4.57, 7.672, 9.362], [10.026, 8.776, 5.142], [5.055, 3.831, 5.877], [5.31, 3.038, 11.951], [8.354, 1.35, 9.956], [8.08, 2.36, 7.583], [4.337, 6.415, 10.388], [9.589, 4.662, 11.145], [7.674, 7.492, 11.793], [10.437, 7.407, 7.341], [5.473, 0.507, 11.084], [5.292, 5.45, 5.81], [2.692, 6.386, 6.16], [2.694, 0.936, 9.311], [8.342, 5.941, 8.769], [5.461, 6.217, 11.57], [9.541, 5.298, 9.636], [0.071, 2.704, 6.502], [8.96, 0.892, 5.525], [1.97, 4.333, 9.71], [0.491, 9.77, 10.869], [0.45, 5.348, 11.724], [7.656, 8.13, 13.279], [9.948, 10.167, 5.993], [8.339, 5.241, 7.328], [8.464, 3.611, 5.31], [7.3, 1.678, 8.823], [6.397, 9.125, 13.395], [10.091, 0.464, 11.476], [2.588, 4.017, 12.331], [4.161, 2.634, 6.495], [5.199, 0.071, 7.644], [8.218, 5.172, 5.709], [0.951, 0.298, 5.99], [2.693, 2.35, 5.823], [10.4, 7.28, 5.71], [2.547, 5.174, 7.254], [3.906, 0.121, 8.622], [10.296, 8.793, 9.752], [8.208, 7.57, 8.61], [5.4, 6.366, 7.176], [3.919, 6.022, 5.126], [6.625, 0.3, 8.351], [1.715, 1.569, 8.152], [3.474, 1.973, 10.318], [4.995, 1.237, 6.517], [9.597, 8.398, 8.341], [3.162, 4.442, 8.581], [3.12, 7.67, 7.054], [1.366, 6.71, 5.309], [7.057, 6.072, 11.269], [2.114, 4.798, 15.078], [1.733, 9.723, 24.87], [1.734, 6.225, 24.874], [6.681, 9.989, 17.422], [4.04, 4.577, 20.768], [1.731, 2.723, 24.87], [0.409, 1.528, 15.751], [0.446, 4.471, 19.128], [6.736, 2.78, 19.593], [2.554, 6.23, 21.094], [5.325, 2.867, 21.219], [5.175, 6.255, 21.235], [3.168, 5.344, 18.89], [4.138, 4.475, 22.86], [9.276, 5.69, 16.219], [9.388, 4.481, 22.859], [2.884, 7.974, 24.445], [8.046, 9.864, 21.115], [4.603, 3.549, 14.542], [9.391, 7.973, 22.861], [0.05, 8.041, 19.294], [2.88, 0.974, 24.442], [6.659, 0.976, 23.057], [9.158, 8.118, 20.73], [0.298, 9.723, 23.34], [5.549, 6.225, 23.344], [3.916, 7.899, 20.747], [1.393, 9.714, 19.54], [9.384, 0.98, 22.858], [1.413, 4.475, 23.056], [9.424, 9.727, 24.808], [9.422, 2.728, 24.81], [7.653, 7.982, 19.515], [9.426, 6.225, 24.816], [2.616, 0.849, 19.114], [0.074, 9.736, 21.199], [1.345, 2.472, 19.278], [3.934, 1.009, 20.681], [6.663, 4.476, 23.054], [4.979, 7.453, 18.772], [0.142, 2.686, 21.103], [0.095, 0.894, 19.235], [4.134, 0.975, 22.86], [6.985, 6.225, 24.873], [4.175, 9.726, 24.818], [7.296, 4.136, 14.827], [9.387, 4.296, 20.666], [8.13, 0.976, 24.442], [5.423, 1.021, 19.429], [4.175, 6.222, 24.813], [8.134, 7.974, 24.444], [1.418, 7.974, 23.054], [2.88, 4.473, 24.444], [6.982, 2.727, 24.871], [6.665, 7.974, 23.056], [5.545, 2.726, 23.344], [6.984, 9.724, 24.871], [9.225, 0.984, 20.755], [0.381, 0.09, 14.354], [5.546, 9.724, 23.345], [6.823, 2.534, 17.448], [5.313, 9.497, 21.054], [0.295, 2.725, 23.341], [10.186, 6.21, 21.066], [8.132, 4.476, 24.444], [1.409, 0.974, 23.053], [1.295, 6.382, 19.511], [0.297, 6.226, 23.344], [8.092, 2.653, 21.134], [6.719, 9.769, 19.559], [4.14, 7.98, 22.863], [4.172, 2.724, 24.812], [4.784, 5.838, 18.041], [6.81, 1.139, 15.141], [4.2, 5.842, 16.465], [7.4, 0.994, 16.784], [1.344, 2.668, 17.271], [9.183, 0.837, 16.628], [9.006, 8.89, 13.601], [0.545, 4.528, 16.593], [7.992, 1.7, 12.614], [2.807, 9.723, 21.023], [2.545, 8.025, 19.171], [2.916, 3.589, 14.105], [7.909, 0.983, 19.17], [1.222, 6.489, 17.255], [3.179, 8.246, 15.93], [10.136, 3.173, 15.264], [8.051, 4.348, 19.306], [0.77, 8.898, 12.224], [1.17, 9.57, 17.237], [3.721, 8.993, 12.243], [5.35, 4.326, 19.081], [7.631, 5.618, 15.66], [1.572, 8.086, 16.361], [2.189, 2.082, 14.593], [6.407, 2.553, 13.608], [7.396, 6.974, 14.43], [5.0, 10.036, 12.577], [2.852, 2.885, 20.587], [6.672, 5.791, 17.112]]}, "structure_after_r2SCAN": {"cell_angstrom": [10.5, 10.5, 30.0], "elements": "O Si O Si O O O Si Si Si Si O O O O O O O Si O O O O O O O O Si Si O O O Si Si Si Si O O O O O Si O Si Si O O Si O O O Si Si Si O O Si O O O O O O O O O O Si Si O O Si O O O O Hf O Hf O Hf O O O O O O O Hf O O O O Hf O Hf Hf Hf Hf Hf O O O O O O O O Hf Hf O O O O O O O O Hf Hf O O Hf O Hf O O Hf O Hf O Hf O O Hf O Hf O Hf Hf O Hf O O Mo O O Mo O O O In O O O Mo O O O O O O O O O Mo Mo O In O Mo O O", "tags": "11100011011101111000110011011101001011001111000111100000000100000100000112211211111112122112122122112222121111211122211212222222211211212212112211111111111111111111111111111", "positions_angstrom": [[8.172, 4.966, 11.881], [0.297, 9.16, 13.62], [6.099, 2.523, 9.49], [8.991, 2.382, 6.229], [5.299, 9.043, 7.129], [9.316, 6.219, 5.143], [0.957, 8.063, 14.687], [9.067, 1.646, 11.338], [4.609, 7.704, 7.712], [1.976, 5.058, 11.181], [5.088, 2.092, 10.703], [1.85, 10.415, 10.178], [9.418, 9.768, 7.491], [9.864, 3.065, 11.145], [7.039, 5.688, 9.688], [2.881, 6.414, 11.081], [4.362, 5.139, 9.394], [3.86, 3.095, 8.017], [1.38, 1.75, 6.588], [6.755, 5.609, 5.136], [4.721, 0.779, 13.726], [4.59, 7.677, 9.357], [10.026, 8.776, 5.142], [5.055, 3.831, 5.877], [5.317, 3.015, 11.974], [8.405, 1.311, 9.91], [8.08, 2.36, 7.583], [4.355, 6.422, 10.382], [9.618, 4.646, 11.124], [7.765, 7.452, 11.758], [10.437, 7.407, 7.341], [5.483, 0.496, 11.076], [5.292, 5.45, 5.81], [2.692, 6.386, 6.16], [2.71, 0.953, 9.304], [8.342, 5.941, 8.769], [5.488, 6.226, 11.558], [9.553, 5.32, 9.634], [0.071, 2.704, 6.502], [8.96, 0.892, 5.525], [1.968, 4.347, 9.703], [0.54, 9.754, 10.832], [0.47, 5.334, 11.724], [7.826, 8.111, 13.236], [9.948, 10.167, 5.993], [8.339, 5.241, 7.328], [8.464, 3.611, 5.31], [7.316, 1.667, 8.821], [6.629, 9.182, 13.337], [10.127, 0.429, 11.452], [2.703, 4.086, 12.276], [4.161, 2.634, 6.495], [5.199, 0.071, 7.644], [8.218, 5.172, 5.709], [0.951, 0.298, 5.99], [2.693, 2.35, 5.823], [10.4, 7.28, 5.71], [2.547, 5.174, 7.254], [3.906, 0.121, 8.622], [10.327, 8.778, 9.733], [8.208, 7.57, 8.61], [5.4, 6.366, 7.176], [3.919, 6.022, 5.126], [6.625, 0.3, 8.351], [1.715, 1.569, 8.152], [3.493, 1.985, 10.312], [4.995, 1.237, 6.517], [9.597, 8.398, 8.341], [3.162, 4.442, 8.581], [3.12, 7.67, 7.054], [1.366, 6.71, 5.309], [7.085, 6.051, 11.26], [2.36, 4.839, 14.995], [1.913, 9.74, 24.696], [1.914, 6.243, 24.701], [6.939, 9.973, 17.266], [4.238, 4.596, 20.602], [1.911, 2.74, 24.697], [0.628, 1.58, 15.589], [0.646, 4.496, 18.942], [6.929, 2.812, 19.424], [2.753, 6.25, 20.913], [5.514, 2.874, 21.046], [5.369, 6.272, 21.064], [3.377, 5.363, 18.707], [4.318, 4.493, 22.687], [9.503, 5.713, 16.116], [9.568, 4.498, 22.686], [3.064, 7.991, 24.272], [8.234, 9.886, 20.936], [4.839, 3.632, 14.529], [9.571, 7.99, 22.688], [0.249, 8.064, 19.12], [3.06, 0.991, 24.269], [6.839, 0.993, 22.884], [9.358, 8.136, 20.555], [0.478, 9.741, 23.167], [5.729, 6.242, 23.171], [4.115, 7.925, 20.578], [1.588, 9.744, 19.381], [9.564, 0.997, 22.684], [1.593, 4.493, 22.882], [9.604, 9.745, 24.635], [9.602, 2.745, 24.637], [7.856, 8.0, 19.34], [9.606, 6.242, 24.643], [2.817, 0.876, 18.956], [0.258, 9.756, 21.026], [1.548, 2.486, 19.125], [4.139, 1.029, 20.511], [6.843, 4.494, 22.881], [5.164, 7.511, 18.624], [0.339, 2.71, 20.925], [0.295, 0.918, 19.072], [4.314, 0.992, 22.687], [7.165, 6.242, 24.7], [4.355, 9.743, 24.645], [7.535, 4.135, 14.782], [9.586, 4.317, 20.492], [8.31, 0.993, 24.269], [5.619, 1.032, 19.255], [4.355, 6.24, 24.64], [8.314, 7.992, 24.271], [1.598, 7.992, 22.881], [3.06, 4.49, 24.271], [7.162, 2.744, 24.698], [6.845, 7.991, 22.883], [5.725, 2.744, 23.171], [7.164, 9.741, 24.698], [9.414, 1.002, 20.58], [0.562, 0.097, 14.238], [5.726, 9.741, 23.172], [7.015, 2.572, 17.308], [5.502, 9.521, 20.886], [0.475, 2.743, 23.168], [10.389, 6.231, 20.895], [8.312, 4.493, 24.27], [1.589, 0.992, 22.88], [1.492, 6.407, 19.343], [0.477, 6.243, 23.171], [8.287, 2.67, 20.958], [6.915, 9.772, 19.389], [4.32, 7.998, 22.69], [4.352, 2.742, 24.639], [4.995, 5.888, 17.898], [7.051, 1.154, 15.059], [4.471, 5.926, 16.301], [7.639, 1.019, 16.7], [1.552, 2.682, 17.118], [9.424, 0.929, 16.509], [9.215, 8.79, 13.583], [0.774, 4.56, 16.456], [8.04, 1.711, 12.535], [2.998, 9.743, 20.856], [2.739, 8.053, 18.988], [3.166, 3.646, 14.016], [8.109, 0.999, 18.979], [1.481, 6.515, 17.116], [3.473, 8.343, 15.883], [10.402, 3.233, 15.066], [8.26, 4.366, 19.132], [0.902, 8.869, 12.147], [1.4, 9.638, 17.097], [3.849, 9.001, 12.426], [5.562, 4.365, 18.94], [7.843, 5.625, 15.599], [1.861, 8.14, 16.283], [2.441, 2.134, 14.474], [6.534, 2.587, 13.59], [7.514, 6.96, 14.372], [5.154, 10.05, 12.623], [3.052, 2.912, 20.418], [6.897, 5.797, 17.058]]}, "run_times": ["melt and quench of 2 cells with the learned potential PET-MAD, 64 runs (173 atoms): 3,303 to 6,552 s each on 4 vCPUs (AMD EPYC).", "r²SCAN relaxation, 128 runs (173 atoms): 122 to 1,024 s each on 16 vCPUs (AMD EPYC, Intel Xeon).", "HSE06 single point, 3 runs (173 atoms): 577 to 1,211 s each on 16 vCPUs (AMD EPYC, Intel Xeon)."]}